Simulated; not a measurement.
{"formula": "LaAu4Sn12", "space_group": "Im-3", "property": "optical response and colour of a metal", "method": {"name": "r²SCAN", "program": "dft", "known_error": "In our tests on 21 metals, its reflectance near 633 nm missed the measured one by 4 percentage points in the median, but by 19 to 28 in copper, TiN and AuAl₂, and in an earlier test by 38 in VN."}, "notes": ["The spectrum is that of independent particles, without local fields or spin–orbit coupling. The free electrons' damping isn't calculated, but taken as 0.1 eV. The transitions between bands are smeared by 0.1 eV, and their lifetimes, which would smooth peaks and dips, are left out.", "A reflectance is a flat surface's at normal incidence, and the colour is that of its mirror reflection in daylight. They and ε are means over polarisations. The film is free-standing and has that mean ε, and the sunlight is AM1.5G. The sphere is far smaller than the wavelength, and a value for a range is a mean over photon energy.", "r²SCAN puts the filled d bands of Au too high, so any transitions from them begin too low, in a true metal by some tenths of an eV. r²SCAN misplaces the f levels of La, so the transitions from or to them are unreliable.", "The lowest plasmon is taken as the first energy at which ε₁ rises through zero with an ε₂ under 2, or under 5 if that zero is sharp. The strongest peak of energy loss can lie far higher. Over 8 eV ε₁ often grazes zero, so the plasmon can be many eV wide, and another zero could have counted. Its energy hasn't been tested against measurement.", "The remaining notes are on the crystal's structure and ground state.", "r²SCAN puts grey tin, the reference for Sn, about 0.1 eV per atom too far below white tin, the metal (against the real difference in Mehl et al., arXiv:2010.07168). So a metal's formation energy can be about 0.1 eV too high for each Sn atom, as our fit to measured intermetallics also finds, with a wide scatter. That changes its energy above the hull only where elemental Sn is a competing phase."], "values": {"unscreened_plasma_energy_of_free_electrons_eV": 2.77, "lowest_plasmon_eV": 12.65, "interband_onset_eV": null, "reflectance_percent": {"450 nm": 69, "550 nm": 68, "633 nm": 69, "650 nm": 68}, "permittivity_at_633_nm": {"ε1": -11, "ε2": 39}, "interband_ε2": {"0.5 eV": 39, "0.75 eV": 50, "1 eV": 47, "1.25 eV": 68, "1.5 eV": 58, "2 eV": 38, "3 eV": 15, "5 eV": 4.9}, "plasmonic_quality_−ε1/ε2_at_633_nm": 0.28, "colour_CIELAB": {"L*": 86, "a*": 1, "b*": 0, "C*": 1}, "sunlight_absorbed_by_an_opaque_piece_percent": 33, "daylight_through_a_10_nm_film_percent": 12, "absorption_of_a_small_sphere_in_water_um2_per_um3": {"400 to 700 nm": 9.8, "700 to 1350 nm": 2.3}, "mean_interband_ε2_from_800_to_2500_nm": 53}, "structure": {"cell": {"a": 9.604}, "sites": [["La", "2a", 0, 0, 0], ["Au", "8c", 0.25, 0.25, 0.25], ["Sn", "24g", 0, 0.1543, 0.3488]], "relaxed_in": "r²SCAN", "starting_structure": "a calculated one from the Alexandria database"}, "ground_state": {"method": "r²SCAN", "program": "dft", "energy_above_hull_meV_per_atom": 22, "magnetic_order": "none"}, "notes_on_the_results": {"notes": ["The mean ε₁ first rises through zero at 0.35 eV, but with an ε₂ of 70 that is too damped to count as a plasmon. The lowest zero that is sharp, or has little loss, is the plasmon at 12.65 eV.", "Up to 8 eV, the mean ε₂ of the transitions between bands has a local peak of 68 at 1.3 eV. It is already over 1 at 0.3 eV, the lowest energy that is looked at, so no onset is given. A clear window, in which it stays under 1 just above the plasmon, is looked for only where the plasmon lies under 5 eV.", "The absorption of a small sphere of it in water has no strong, clear peak between 0.5 and 5 eV, but rises to 89 μm² per μm³ by 5 eV. The sphere's plasmon needs ε₁ near −3.5 and a small ε₂."]}, "run_times": {"this_property": ["r²SCAN single point with independent-particle optics (17 atoms, 6×6×6 k-mesh, 264 bands, k·p interpolation between the k-points): 7.9 min on 4 vCPUs (Intel Xeon)."]}}